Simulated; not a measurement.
{"series": "added O (1 for each (1×1) cell), on bare (100) faces of the class: group IV", "what_changes": "the material, and with it the slab's cell and thickness", "about": "These values are gathered from the members' own records, and the series may have further members that aren't given here. A pair of members is compared in the methods that have both. The methods disagree on it if two put it in opposite orders, each by more than any stated margin, and it's otherwise too close to tell if one is within that margin. Signs are counted likewise. A percentage is null where the mean size is within the margin. Agreement between methods doesn't show that they're right.", "quantities": [{"quantity": "the mean energy of 1/2 O₂(g) → O(surface), in eV", "methods_and_checks": ["r²SCAN+rVV10, on the lowest structures that a search on learned potentials and DFT's relaxations found. A mean or a change counts from the starting surface. RPBE, rev-vdW-DF2 and HSE06 are single points on the r²SCAN+rVV10 structures and lattice, and of those only rev-vdW-DF2 has dispersion. The cell keeps the untreated lattice, so a modified layer can be strained. Energies have no zero-point, thermal or spin–orbit terms, and none is a barrier. Against measurements, r²SCAN+rVV10 overbound atoms on metals by a mean 12% of their bonds (28% for halogens), where RPBE erred by 5%, and its shifts of levels were off by 38%. Both missed our marks. No binding energy was checked on a semiconductor."], "members": [{"member": "bare Ge(100), with buckled dimers (p(2×2)), at 6.3 per nm²", "note": "Back bonds broken in the cell: 8. Added atoms that lie beneath a neighbour: 4. Atoms other than H, N, O, S and halogens that lie over 1.2 Å from the starting places that they best match: 2 Ge (up to 5.7 Å; 2 lifted by over 1.5 Å, and at most 3.1).", "r²SCAN+rVV10": -2.76, "RPBE": -2.37, "rev-vdW-DF2": -2.66, "HSE06": -2.6}, {"member": "bare Si₀.₅Ge₀.₅(100), with buckled dimers (p(2×2)), at 6.5 per nm²", "note": "Back bonds broken in the cell: 16. Added atoms that lie beneath a neighbour: 5. Atoms other than H, N, O, S and halogens that lie over 1.2 Å from the starting places that they best match: 4 Ge (up to 3.7 Å; 1 lifted by over 1.5 Å, and at most 2.9) and 3 Si (up to 2.4 Å; 1 lifted by over 1.5 Å, and at most 1.8). New bonds among the surface's own atoms: 4 Ge–Si, 2 Si–Si and 4 Ge–Ge.", "r²SCAN+rVV10": -4.18, "RPBE": -3.6, "rev-vdW-DF2": -4.01, "HSE06": -4.01}, {"member": "bare diamond(100), with symmetric dimers (2×1), at 15.8 per nm²", "note": "Back bonds broken in the cell: 16. Added atoms that lie beneath a neighbour: 0. Atoms other than H, N, O, S and halogens that lie over 1.2 Å from the starting places that they best match: 4 C (up to 3.3 Å). New bonds among the surface's own atoms: 8 C–C.", "r²SCAN+rVV10": -3.01, "RPBE": -2.53, "rev-vdW-DF2": -2.93, "HSE06": -2.86}], "agreement": {"margin": 0.03, "all methods": {"on_each_member's_sign": {"agree": 3, "disagree": 0}, "on_each_pair's_order": {"agree": 3, "disagree": 0}}, "RPBE against r²SCAN+rVV10": {"on_each_member's_sign": {"agree": 3, "disagree": 0}, "on_each_pair's_order": {"agree": 3, "disagree": 0}, "mean_difference": 0.483, "mean_absolute_difference_as_percent_of_the_mean_size": 14.6, "mean_absolute_difference_in_changes_between_members_as_percent_of_their_mean_size": 13.4}, "rev-vdW-DF2 against r²SCAN+rVV10": {"on_each_member's_sign": {"agree": 3, "disagree": 0}, "on_each_pair's_order": {"agree": 3, "disagree": 0}, "mean_difference": 0.117, "mean_absolute_difference_as_percent_of_the_mean_size": 3.5, "mean_absolute_difference_in_changes_between_members_as_percent_of_their_mean_size": 6.3}, "HSE06 against r²SCAN+rVV10": {"on_each_member's_sign": {"agree": 3, "disagree": 0}, "on_each_pair's_order": {"agree": 3, "disagree": 0}, "mean_difference": 0.16, "mean_absolute_difference_as_percent_of_the_mean_size": 4.8, "mean_absolute_difference_in_changes_between_members_as_percent_of_their_mean_size": 1.4}}}, {"quantity": "the rise of the vacuum level over the slab's inside, in eV", "methods_and_checks": ["r²SCAN+rVV10, on the lowest structures that a search on learned potentials and DFT's relaxations found. A mean or a change counts from the starting surface. RPBE, rev-vdW-DF2 and HSE06 are single points on the r²SCAN+rVV10 structures and lattice, and of those only rev-vdW-DF2 has dispersion. The cell keeps the untreated lattice, so a modified layer can be strained. Energies have no zero-point, thermal or spin–orbit terms, and none is a barrier. Against measurements, r²SCAN+rVV10 overbound atoms on metals by a mean 12% of their bonds (28% for halogens), where RPBE erred by 5%, and its shifts of levels were off by 38%. Both missed our marks. No binding energy was checked on a semiconductor. A rebuilt layer's shift of levels depends on the structure that its search ended in, which all the methods share. In 76 such layers a second search moved it by a mean 22% (0.24 eV) in r²SCAN+rVV10, and by up to 2 eV, with a change of sign. It moved 78 plain overlayers' shifts by a mean 4%, and seven of those by 0.05 to 0.5 eV."], "members": [{"member": "bare Ge(100), with buckled dimers (p(2×2)), at 6.3 per nm²", "r²SCAN+rVV10": 0.44, "RPBE": 0.44, "rev-vdW-DF2": 0.46, "HSE06": 0.5}, {"member": "bare Si₀.₅Ge₀.₅(100), with buckled dimers (p(2×2)), at 6.5 per nm²", "r²SCAN+rVV10": -0.44, "RPBE": -0.41, "rev-vdW-DF2": -0.41, "HSE06": -0.43}, {"member": "bare diamond(100), with symmetric dimers (2×1), at 15.8 per nm²", "r²SCAN+rVV10": 2.98, "RPBE": 2.77, "rev-vdW-DF2": 2.78, "HSE06": 3.1}], "agreement": {"margin": 0.03, "all methods": {"on_each_member's_sign": {"agree": 3, "disagree": 0}, "on_each_pair's_order": {"agree": 3, "disagree": 0}}, "RPBE against r²SCAN+rVV10": {"on_each_member's_sign": {"agree": 3, "disagree": 0}, "on_each_pair's_order": {"agree": 3, "disagree": 0}, "mean_difference": -0.06, "mean_absolute_difference_as_percent_of_the_mean_size": 6.2, "mean_absolute_difference_in_changes_between_members_as_percent_of_their_mean_size": 7.0}, "rev-vdW-DF2 against r²SCAN+rVV10": {"on_each_member's_sign": {"agree": 3, "disagree": 0}, "on_each_pair's_order": {"agree": 3, "disagree": 0}, "mean_difference": -0.05, "mean_absolute_difference_as_percent_of_the_mean_size": 6.5, "mean_absolute_difference_in_changes_between_members_as_percent_of_their_mean_size": 6.7}, "HSE06 against r²SCAN+rVV10": {"on_each_member's_sign": {"agree": 3, "disagree": 0}, "on_each_pair's_order": {"agree": 3, "disagree": 0}, "mean_difference": 0.0633, "mean_absolute_difference_as_percent_of_the_mean_size": 4.9, "mean_absolute_difference_in_changes_between_members_as_percent_of_their_mean_size": 3.2}}}]}